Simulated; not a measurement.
{"formula": "Bi4InSe7", "space_group": "P-3m1", "property": "relaxed structure and formation energy", "method": {"name": "r²SCAN+rVV10", "program": "dft", "known_error": "On layered crystals in our tests, it missed measured formation enthalpies by 0.08 eV per atom and volumes by 1.9% on average. Its competing phases and elements may have used any of our builds. Put on one zero, their energies agreed within 0.13 meV per atom in nine of ten, but about one magnetic run in fifty ended in another state."}, "notes": ["The hull is built from a list of measured and predicted phases of these elements, in the same method. Most of those were relaxed by a learned potential and then loosely by DFT, which in a few left the potential's cell as it was.", "Without spin–orbit coupling, which lowers free atoms of Tl, Pb, Bi and Po, the cohesive energy is too high.", "The states at the Fermi level are averaged over about 0.1 eV.", "A label such as Bi1 counts that element's sites, in the structure's order.", "The formation energy is relative to rhombohedral Bi, fcc In and trigonal Se.", "Our list of phases has no other structure of this formula, so none was compared."], "caution": "Some of these results are doubtful; see the notes after them.", "structure": {"cell": {"a": 4.148, "c": 22.835}, "sites": [["Bi", "2d", "1/3", "2/3", 0.1587], ["Bi", "2d", "1/3", "2/3", 0.4155], ["In", "1a", 0, 0, 0], ["Se", "1b", 0, 0, 0.5], ["Se", "2c", 0, 0, 0.2257], ["Se", "2d", "1/3", "2/3", 0.6525], ["Se", "2d", "1/3", "2/3", 0.929]], "relaxed_in": "r²SCAN+rVV10", "before_relaxation": {"source": "a calculated one from the Alexandria database", "space_group": "P-3m1", "cell": {"a": 4.208, "c": 23.987}, "sites": [["Bi", "2d", "1/3", "2/3", 0.1523], ["Bi", "2d", "1/3", "2/3", 0.4193], ["In", "1a", 0, 0, 0], ["Se", "1b", 0, 0, 0.5], ["Se", "2c", 0, 0, 0.2159], ["Se", "2d", "1/3", "2/3", 0.6455], ["Se", "2d", "1/3", "2/3", 0.9312]]}}, "values": {"formation_energy_eV_per_atom": -0.439, "energy_above_hull_meV_per_atom": 39, "cohesive_energy_eV_per_atom": 3.08, "band_gap_eV": 0.0, "states_at_fermi_level_per_eV_per_atom": 0.63, "unenhanced_sommerfeld_coefficient_mJ_per_K2_per_mol_of_atoms": 1.49, "density_g_per_cm3": 7.34, "volume_Å3_per_atom": 28.36, "magnetic_order": "none", "formation_energy_with_spin_orbit_eV_per_atom": -0.364, "band_gap_with_spin_orbit_eV": 0.0, "states_at_fermi_level_with_spin_orbit_per_eV_per_atom": 0.63, "dimensions_of_bonding": 2, "is_polar": false, "nearest_neighbours_Å": {"Bi–Se": 2.84, "In–Se": 2.89}, "neighbours": {"Bi1 and Bi2": "6 Se at 2.84 to 3.12 Å [BiSe₆ octahedron, angles 83 to 94°]", "In": "6 Se at 2.89 Å [InSe₆ octahedron]", "Se1": "6 Bi at 3.08 Å", "Se2 and Se3": "3 Bi at 2.84 to 2.85 Å", "Se4": "3 In at 2.89 Å and 3 Bi at 3.12 Å"}, "lowest_mixture_of_other_formulas": [{"formula": "Bi2Se3", "space_group": "R-3m", "share_of_atoms": 0.714, "formation_energy_eV_per_atom": -0.439, "structure_is_from": "the Materials Project"}, {"formula": "BiIn2Se4", "space_group": "P4/nnc", "share_of_atoms": 0.25, "formation_energy_eV_per_atom": -0.594, "structure_is_by_analogy": true}, {"formula": "BiInSe", "space_group": "Pnma", "share_of_atoms": 0.036, "formation_energy_eV_per_atom": -0.452, "structure_is_by_analogy": true}], "energy_above_that_mixture_meV_per_atom": 39}, "notes_on_the_results": {"notes": ["DFT reaches this structure both by itself and after a learned potential has taken the relaxation's first steps. Its relaxation looked for no distortion of lower symmetry, except any that an order of spins or orbitals brings. A separate calculation of its harmonic phonons, in the same method, gave an imaginary mode. That may mean that the crystal would distort at 0 K, but in a metal or a magnet it can also be only an error of that calculation. These values are for the structure as given.", "The values with spin–orbit coupling rest on a further run, with no atom moved. All the others leave it out. In our tests on four compounds of Pb, formation energies lay 0.12 eV per atom below measured enthalpies on average without the coupling, and 0.03 below with it. The coupling's change in the states at the Fermi level is only rough, above all near a band's edge, since its tetrahedra aren't corrected for the bands' curvature.", "Through its 6 Se, Bi1 shares edges with 6 Bi and 3 In, and corners with 3 In. Through its 6 Se, Bi2 shares edges with 9 Bi, and corners with 3 Bi (Bi–Se–Bi 180°). Through its 6 Se, In shares edges with 6 Bi and 6 In, and corners with 6 Bi.", "The strongest bonds, judged by their lengths, form layers, and the shortest contact between those is Se–Se at 3.67 Å.", "The relaxed crystal is itself among the listed phases, one from Alexandria.", "No moments survive from a start with parallel spins."]}, "run_times": {"relaxation_and_ground_state": ["The learned potential PET-MAD, first guess at the structure, which DFT may not use (12 atoms): 10 s on 4 vCPUs (Intel Xeon).", "r²SCAN+rVV10 single point, 4 runs (12 atoms): from 12 s to 18 s (both of those: 36 k-points, spin-polarised) on 4 vCPUs, summing to 58 s.", "r²SCAN+rVV10 relaxation, 3 runs (12 atoms): from 32 s (288 k-points, 4 steps) to 58 s (98 k-points, 6 steps) on 4 vCPUs, summing to 2.4 min.", "r²SCAN+rVV10 single point with band energies (12 atoms, 200 k-points, bands at 100 k-points): 44 s on 4 vCPUs (Intel Xeon 6975P-C).", "r²SCAN+rVV10 single point with density of states (12 atoms, 98 k-points, 784-point k-mesh for the density of states): 25 s on 4 vCPUs (AMD EPYC 9R45).", "r²SCAN+rVV10+SOC single point with density of states (12 atoms, 98 k-points, 784-point k-mesh for the density of states): 4 s on one H100 GPU.", "Together these used 19 vCPU-minutes and 4 s of an H100."]}}